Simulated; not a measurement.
{"film": "amorphous In–Ga–Zn oxide (In:Ga:Zn = 1:3:6)", "defect": "one H in an oxygen vacancy", "method": "Plane-wave PAW DFT in VASP 6.6.1, with the potentials In_d, Ga_d_GW, Zn, O and H, at 450 eV, in a periodic amorphous cell of about 72 metal atoms, made self-consistent at the one k-point (¼, ¼, ¼). Each run begins with a rough one in PBEsol, which in a charged cell gives a BRMIX warning, as it starts from neutral atoms. Every run is a single point at a structure that r²SCAN relaxed in our DFT code, in a cell that a learned potential had quenched. A defect's structure is a minimum from a search about one site. It needn't be the lowest there, nor its charge the stable one. The cell has one defect for about 100 O, and a uniform background cancels any charge. Its O are matched to the perfect film's by the least movement, which also names any vacant site, and a distance from the defect is from the nearest of that site and its H. r²SCAN and LAK are meta-GGAs, and HSE06 is a screened hybrid. A shift is a core electron's binding energy, as XPS sees it, less its element's mean in the perfect cell. An initial-state shift has no hole, and is that of the depth of r²SCAN's 1s level, for the metals too. A shift with the hole comes from the cost in total energy of taking an electron from one atom's O 1s, In 3d, Ga 2p or Zn 2p shell and out of the cell, while the valence electrons relax, without spin, and the atoms and the other core electrons are held. That cost less the 1s level's depth is set against its mean over eight O, or two atoms of that metal, drawn at random from the perfect cell, and the difference is added to the initial-state shift. A defect's cell is aligned with the perfect one on the levels of the half of the atoms that lie furthest from the defect. The atoms described are any hydroxyl's O, the nearest metal to any H on metal and, where electrons are trapped, the nearby metal or pair of metals whose spheres gain most s electrons in r²SCAN. Beside an H, those must also match the metals that hold the electrons in our DFT code. If that leaves no O or no metal, the most changed one is added, which is that within 4 Å whose 1s level the defect moves most, up or down. In, Ga and Zn count as bonded to O within 2.65, 2.35 and 2.5 Å, and to H within 2.45, 2.2 and 2.25, and H to O within 1.3.", "film's_making": "The film is modelled by 8 cubic, periodic and stoichiometric cells of 154 atoms, with no surface and no hydrogen of their own. A learned potential cooled each from a melt, at 10 K/ps from 1,900 to 700 K, at no pressure. r²SCAN relaxed the cells to zero pressure, though a cube keeps a shear stress of about 1 GPa, and aged them: it put a vacancy (neutral, and +2) or a proton at each O, or a hydride beside each metal atom, relaxed, undid that and relaxed again, and kept any form that was over 0.04 eV lower with no O–O or metal–metal bond. A wider search can still find lower ones. A sputtered or ALD film isn't made so, and its structure may differ.", "known_errors": "An initial-state shift can have the wrong sign beside a defect: in our first 450 or so defects, r²SCAN's hole added 0.4 to 1.0 eV at a hydroxyl, and took 0.3 to 1.0 eV from a metal with trapped electrons, 0.2 ± 0.1 from a hydride's metal and 0.1 ± 0.2 from an O beside a vacancy. Beside a charged defect that was alone, with no free carriers, the shifts would be roughly 0.2 eV higher for each positive charge and lower for each negative one, which can be 100% of them, and that isn't added. The few drawn atoms leave the zero of the shifts with a hole unsure by about 0.04 eV, or 8% of a shift of 0.5 eV. In five defects' cells, a cutoff of 600 eV or four k-points moved r²SCAN's shifts by at most 0.01 eV, or 2% of their mean size. Between gases, such shifts were within about 5% of those of PySCF with all electrons, though each metal had only two or three gases. No larger cell was tried, and no second code has repeated a film.", "lab_check": "Against hydroxyls' measured O 1s shifts in eight crystalline hydroxides and oxyhydroxides, r²SCAN's were 14% (0.16 eV) off on average, mostly too small, which passes our bar of 25%. LAK's and HSE06's were 12% off. In amorphous InGaZnO₄, ZnGa₂O₄ and ZnAl₂O₄, seven separations of O 1s from a metal's line, less the same in that metal's own oxide, were 92% (0.23 eV) off in r²SCAN, which misses that bar, though the sources themselves scatter by 0.1 to 0.3 eV. The shifts of metal–metal bonds in GaSe and InSe had the right sign and were 33% too small, but are too few for a test. No shift at a vacancy or a hydride was checked.", "series": "XPS shifts: single H atoms in oxygen vacancies in amorphous In–Ga–Zn oxide (In:Ga:Zn = 1:3:6)", "cell": {"name": "cell 6, site 124, from a later search", "atoms_with_no_defect": "In7 Ga21 Zn42 O84", "side_Å": 12.43, "film's_density_g/cm³": 5.44}, "charge": "−1", "hydrogen_is": "H on metal", "metals_about_the_vacant_site_in_the_perfect_film": "GaZn2", "atoms_within_4_Å_of_the_defect_or_described_below,_by_their_numbers_in_this_cell,_xyz_in_Å": "the vacant site: -0.27 2.06 1.32; H 153: 0.00 0.00 0.00; Zn 31: -1.24 2.39 2.12; Zn 40: 0.27 -1.30 0.91; Ga 7: 1.06 1.28 1.93; Zn 59: -1.17 -0.48 -1.29; O 132: -2.45 3.10 0.74; O 114: 2.10 1.73 0.39; O 147: -2.24 -1.28 0.30; O 116: 1.70 -0.53 2.08; O 109: 0.19 -1.50 -2.29; O 117: -1.32 1.46 -1.92; Ga 21: 1.75 3.48 -0.03; Zn 61: -1.60 3.17 -1.01; O 152: 1.42 4.50 1.47; O 141: 0.39 3.56 -1.25; O 74: -2.76 0.94 2.79; Zn 50: 0.50 1.97 -2.42; O 136: 0.75 -3.06 0.31; O 148: -0.65 -0.67 3.10; O 77: -1.91 3.79 3.52; O 99: 2.35 1.88 3.27; Zn 51: -2.37 -0.94 2.17; Zn 46: 1.98 3.78 3.22; Zn 68: 3.22 0.75 -0.89; O 108: 2.10 0.93 -2.63; Ga 25: 0.75 -3.08 -1.57; Zn 49: -1.54 0.54 4.29; Zn 39: -3.98 2.03 1.31; Ga 14: -0.72 3.54 4.86; O 113: -3.23 -0.54 -2.10; Zn 54: 1.41 -0.70 -3.59; Ga 11: -3.88 -0.86 -0.39", "about_this_form": ["A wider search in r²SCAN has since found a lower form at this site and charge.", "Its H is bonded as at charge +1, and metals nearby trap the two further electrons. Except in Ga-rich films with no In, such forms nearly always lie over their site's form at +1 in HSE06, even with the Fermi level at the conduction edge."], "atoms": [{"line": "O 1s of atom 147", "is": "the most changed O within 4 Å", "neighbours_(and_how_many_O_each_metal_has)": "Ga at 1.83 Å (4 O), Zn at 1.90 Å (4 O), Zn at 2.08 Å (4 O)", "from_the_defect_Å": 2.6, "in_the_perfect_film": "Ga at 1.94 Å (4 O), Zn at 1.98 Å (4 O), Zn at 2.10 Å (5 O), Zn at 2.10 Å (4 O)", "moved_from_there_Å": 0.39, "initial-state_shift_in_r²SCAN_eV": -0.46, "of_which_the_change_from_the_perfect_film_eV": -0.91, "shift_with_the_hole_eV": {"r²SCAN": -0.52, "LAK": -0.52, "HSE06": -0.53}}, {"line": "Zn 2p of atom 40", "is": "the nearest metal to an H on metal", "neighbours": "O at 1.92, 2.00 and 2.45 Å; H at 1.61 Å; nearest metal Zn at 2.75 Å", "from_the_defect_Å": 1.61, "in_the_perfect_film": "O at 1.93, 1.97, 2.10, 2.14 and 2.41 Å; nearest metal Zn at 2.72 Å", "moved_from_there_Å": 0.53, "initial-state_shift_in_r²SCAN_eV": 0.73, "of_which_the_change_from_the_perfect_film_eV": 0.45, "shift_with_the_hole_eV": {"r²SCAN": 0.41, "LAK": 0.41, "HSE06": 0.38}}, {"line": "Ga 2p of atom 7", "is": "a metal with a share of the trapped electrons", "neighbours": "O at 1.91, 1.93 and 1.96 Å; nearest metal Zn at 2.55 Å", "from_the_defect_Å": 1.65, "in_the_perfect_film": "O at 1.82, 1.82, 1.85 and 1.91 Å; nearest metal Ga at 3.00 Å", "moved_from_there_Å": 0.34, "s_electrons_gained_in_r²SCAN": 0.11, "initial-state_shift_in_r²SCAN_eV": 0.0, "of_which_the_change_from_the_perfect_film_eV": 0.6, "shift_with_the_hole_eV": {"r²SCAN": -0.48, "LAK": -0.48, "HSE06": -0.52}}, {"line": "Zn 2p of atom 31", "is": "a metal with a share of the trapped electrons", "neighbours": "O at 1.97, 2.09 and 2.21 Å; nearest metal Ga at 2.55 Å", "from_the_defect_Å": 1.3, "in_the_perfect_film": "O at 1.91, 1.95, 1.95 and 2.00 Å; nearest metal Zn at 2.68 Å", "moved_from_there_Å": 0.67, "s_electrons_gained_in_r²SCAN": 0.06, "initial-state_shift_in_r²SCAN_eV": 0.65, "of_which_the_change_from_the_perfect_film_eV": 0.92, "shift_with_the_hole_eV": {"r²SCAN": 0.04, "LAK": 0.03, "HSE06": -0.01}}], "other_atoms_within_4_Å": {"columns": "the atom (and its neighbours), its distance from the defect in Å, its initial-state shift in r²SCAN, and the change in that from the perfect film, in eV", "rows": ["Zn 59 (4 O and 1 H, was 4 O) 1.80 0.00 -0.22", "O 132 (Zn4) 2.49 -0.11 -0.11", "O 114 (Ga2Zn) 2.57 -0.17 0.23", "O 116 (Ga2Zn2, was GaZn2) 2.74 -0.10 0.34", "O 109 (GaZn2) 2.75 -0.52 -0.36", "O 117 (Zn4) 2.75 -0.09 -0.15", "Ga 21 (4 O) 2.81 -0.21 0.13", "Zn 61 (4 O) 2.90 0.16 0.22", "O 152 (InGaZn2) 2.98 0.14 0.03", "O 141 (GaZn3) 3.04 0.05 0.02", "O 74 (Zn5, was Zn4) 3.09 -0.20 -0.11", "Zn 50 (4 O) 3.16 0.03 0.07", "O 136 (Ga2Zn, was Ga2Zn2) 3.16 0.05 0.01", "O 148 (GaZn3) 3.24 -0.63 -0.35", "O 77 (InGaZn) 3.24 0.00 -0.25", "O 99 (InGaZn2, was GaZn2) 3.28 0.10 0.45", "Zn 51 (4 O) 3.35 -0.16 -0.45", "Zn 46 (4 O) 3.42 -0.04 0.20", "Zn 68 (4 O) 3.42 -0.06 0.14", "O 108 (Zn4) 3.49 0.19 0.00", "Ga 25 (4 O) 3.54 -0.29 -0.01", "Zn 49 (4 O) 3.57 0.40 0.05", "Zn 39 (4 O) 3.70 -0.07 -0.25", "Ga 14 (4 O) 3.87 0.26 -0.09", "O 113 (GaZn3) 3.89 -0.35 -0.46", "Zn 54 (4 O) 3.92 -0.07 -0.06", "Ga 11 (4 O) 4.00 -0.46 -0.56"]}, "initial-state_shifts_in_r²SCAN_of_the_cell's_83_O": {"mean_change_from_the_perfect_film_of_the_15_within_4_Å_eV": -0.11, "greatest_eV": {"here": 1.11, "at_the_same_sites_in_the_perfect_film": 1.05}, "number_over_+0.8_eV": {"here": 2, "at_the_same_sites_in_the_perfect_film": 3}}, "rough_addition_to_the_shifts_beside_the_defect_if_it_were_alone,_with_no_background_or_free_carriers,_as_a_point_charge_in_the_film's_calculated_static_permittivity_eV": -0.23, "mean_seconds_for_one_hole_on_16_vCPUs,_with_the_last_two_starting_from_r²SCAN's_orbitals": {"the start in PBEsol": 204, "r²SCAN": 296, "LAK": 377, "HSE06": 2497}, "run_times": ["r²SCAN ground state, with core levels and field gradients, in VASP, 2 runs (154 atoms): 434 to 540 s each on 16 vCPUs (AMD EPYC, Intel Xeon).", "single points with a core hole in r²SCAN, then LAK, then HSE06, in VASP, 4 runs (154 atoms): 2,574 to 3,844 s each on 16 vCPUs (AMD EPYC, Intel Xeon).", "LAK ground state, with core levels and field gradients, in VASP (154 atoms): 709 s on 16 vCPUs (AMD EPYC).", "HSE06 ground state, with core levels and field gradients, in VASP (154 atoms): 3,875 s on 16 vCPUs (AMD EPYC)."]}